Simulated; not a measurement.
{"formula": "Cu2ZnGeS4", "space_group": "I-4", "property": "piezoelectric response", "method": {"name": "r²SCAN, from the Berry phases and stresses of strained cells, the Born charges and the vibrations at Γ, at 0 K", "program": "dft", "known_error": "In our tests of r²SCAN on three crystals like wurtzite, d₃₃ was 2 to 20% from the measured one, and a soft crystal's coefficients, or those whose electrons' and atoms' parts largely cancel, can be much further off."}, "notes": ["The coefficients are the independent ones of one domain, in Voigt's notation, with x along a and y in the plane of a and b. e is for a held strain, and d for a free crystal.", "The remaining notes are on the crystal's structure and ground state.", "r²SCAN puts Cu's and Ag's filled d levels too high, so such a compound's gap is typically 0.6 to 1.1 eV too narrow, and can close."], "caution": "Some of these results are doubtful; see the notes after them.", "values": {"largest_longitudinal_e_C_per_m2": 0.12, "largest_longitudinal_d_pC_per_N": 1.2, "largest_shear_d_pC_per_N": 2.5, "size_of_hydrostatic_d_pC_per_N": 0.0, "largest_longitudinal_g_mV_m_per_N": 13.4, "largest_thickness_coupling_k2_percent": 0.1, "largest_shear_thickness_coupling_k2_percent": 0.2, "largest_clamped_film_e31f_C_per_m2": 0.11, "largest_harvesting_figure_GPa": 0.1, "e_C_per_m2": {"e14": -0.1, "e15": -0.03, "e31": -0.04, "e36": -0.09}, "d_pC_per_N": {"d14": -2.0, "d15": -0.5, "d31": -0.9, "d36": -1.8}, "elastic_constants_GPa": {"C11": 114, "C12": 66.5, "C13": 68.3, "C33": 115, "C44": 51.4, "C66": 52.2, "C16": -0.5}}, "structure": {"cell": {"a": 5.307, "c": 10.524}, "sites": [["Cu", "2a", 0, 0, 0], ["Cu", "2c", 0, 0.5, 0.25], ["Zn", "2b", 0, 0, 0.5], ["Ge", "2d", 0, 0.5, 0.75], ["S", "8g", 0.2423, 0.2501, 0.8729]], "relaxed_in": "r²SCAN", "starting_structure": "a calculated one from the Materials Cloud three-dimensional crystals database, as copied in the data set Massive Atomic Diversity"}, "ground_state": {"method": "r²SCAN", "program": "dft", "energy_above_hull_meV_per_atom": 0, "magnetic_order": "none"}, "notes_on_the_results": {"notes": ["The longitudinal e is largest in size along (x, y, z) = (0.66, 0.49, 0.58), at −0.12 C/m². Of that, +0.66 comes from the electrons with the atoms held, and −0.78 from the atoms' shifts.", "A plate's most nearly longitudinal thickness vibration has a coupling k² of up to 0.1%, with the plate's normal along (x, y, z) = (0.68, 0.47, 0.57). Along it, the static permittivity with the cell held is 10.4, and the stiffness against stretching is 150 GPa. A shear thickness vibration's k² is up to 0.2%, with the normal along (x, y, z) = (0.79, 0.62, 0.00).", "In a film that its substrate holds in the plane, the transverse coefficient e₃₁,f, which is the charge on its faces for a stretch in the plane, is up to 0.11 C/m² in size, with the film's normal along (x, y, z) = (0.67, 0.45, 0.59). The harvesting figure e₃₁,f²/ε is up to 0.1 GPa, with the normal along (x, y, z) = (0.67, 0.45, 0.59), where the film's relative permittivity is 10.4.", "In size, the largest longitudinal d is 1.2 pC/N, along (x, y, z) = (0.69, 0.44, 0.58). The largest voltage coefficient g of a plate with electrodes on its faces, which is d over the free crystal's permittivity, both along its normal, is 13.4 mV m/N, along (x, y, z) = (0.69, 0.44, 0.57). The largest shear coefficient of any cut is 2.5 pC/N in size, with the field along c, and the shear in the plane normal to the field. The crystal isn't polar, so an equal pressure on all sides gives no polarisation.", "The electrons' and the atoms' parts largely cancel, so e and the figures that follow from it are rough."]}, "run_times": {"this_property": ["r²SCAN DFPT Γ-point phonons, permittivity and Born charges with their ground state (8 atoms, 144 k-points, 8×8×8 k-mesh for the field's response in a reduced basis): 5.2 min on 16 vCPUs (Intel Xeon).", "r²SCAN single point with Berry-phase polarisation, 3 runs (8 atoms, 7×7×7 k-mesh): 44 s to 1.9 min each on 4 vCPUs, summing to 4.5 min.", "r²SCAN single point with Berry-phase polarisation, 2 runs (8 atoms, 7×7×7 k-mesh): 18 s each on 16 vCPUs (AMD EPYC).", "Together these used 1.8 vCPU-hours."]}}